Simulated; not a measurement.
{"formula": "SiO2", "space_group": "I4/mmm", "property": "relaxed structure and formation energy", "method": {"name": "r²SCAN", "program": "dft", "known_error": "On oxides and halides in our tests, it missed measured formation enthalpies by 0.07 eV per atom and volumes by 1% on average. Its competing phases and elements may have used any of our builds. Put on one zero, their energies agreed within 0.13 meV per atom in nine of ten, but about one magnetic run in fifty ended in another state."}, "notes": ["A learned potential took the relaxation's first steps, and DFT finished it. No distortion of lower symmetry was looked for, except any that an order of spins or orbitals brings, so the crystal may be unstable against one.", "The hull is built from a list of measured and predicted phases of these elements, in the same method. Most of those were relaxed by a learned potential and then loosely by DFT, which in a few left the potential's cell as it was.", "A label such as O1 counts that element's sites, in the structure's order.", "The formation energy is relative to diamond Si and O₂ molecules.", "The gap in r²SCAN is typically 20 to 30% too narrow, by our tests."], "values": {"formation_energy_eV_per_atom": -3.003, "energy_above_hull_meV_per_atom": 18, "cohesive_energy_eV_per_atom": 6.45, "band_gap_eV": 6.26, "gap_is_direct": true, "least_direct_gap_eV": 6.26, "density_g_per_cm3": 1.79, "volume_Å3_per_atom": 18.59, "magnetic_order": "none", "dimensions_of_bonding": 3, "is_polar": false, "nearest_neighbours_Å": {"Si–O": 1.61}, "neighbours": {"Si": "4 O at 1.61 Å [SiO₄ tetrahedron]", "O1": "2 Si at 1.61 Å (157° apart)", "O2": "2 Si at 1.61 Å (149° apart)", "O3": "2 Si at 1.61 Å (151° apart)"}, "shortest_distances_of_other_pairs_Å": {"Si–Si": 3.1}, "lowest_mixture_of_other_formulas": [{"formula": "Si6O13", "space_group": "C2/m", "share_of_atoms": 0.745, "formation_energy_eV_per_atom": -2.693, "structure_is_from": "the Materials Project"}, {"formula": "Si5O8", "space_group": "P1", "share_of_atoms": 0.255, "formation_energy_eV_per_atom": -2.453, "structure_is_from": "the Materials Project"}], "energy_above_that_mixture_meV_per_atom": -372}, "measured": ["Measured on SiO2 (phase not stated): band gap 9.0 eV (300 K).", "Measured on SiO2 (amorphous, fused silica): band gap 8.9 eV.", "Measured on SiO2 (phase not stated): cohesive energy 433 kcal/mol.", "Measured on SiO2 (α-quartz, P3121): cohesive energy 6.41 eV per atom.", "Measured on SiO2 (phase not stated): density 2.65 g/cm³ (crystalline).", "Measured on SiO2 (hexagonal quartz-like): density 2.65 g/cm³.", "Measured on SiO2 (low-tridymite): density 2.26 g/cm³ (298 K).", "Measured on SiO2 (P3121): formation enthalpy -910.9 kJ/mol, or -3.147 eV/atom (298 K, Kubaschewski thermochemical tables).", "Measured on SiO2 (alpha quartz, P3121): formation enthalpy -910.94 kJ/mol.", "Measured on SiO2 (amorphous): formation enthalpy -903.49 kJ/mol (298.15 K).", "Measured on SiO2 (P42/mnm): optical gap 8.75 eV (single crystal, 290 K, optical absorption threshold).", "Measured on SiO2 (P3221): optical gap 8.5 eV (the onset of absorption, not the exciton's peak, at 80 K, by optical absorption, on a single crystal).", "Measured on SiO2 (P3221): volume 12.58 Å³/atom (298 K, diffraction).", "Measured on SiO2 (P3221): volume 12.55 Å³/atom (diffraction).", "Measured on SiO2 (P3221): volume 12.54 Å³/atom (diffraction)."], "structure": {"cell": {"a": 13.04, "c": 5.248}, "sites": [["Si", "16l", 0.1187, 0.2897, 0], ["O", "8h", 0.1865, 0.1865, 0], ["O", "8i", 0.2571, 0, 0], ["O", "16k", 0.143, 0.643, 0.25]], "relaxed_in": "r²SCAN", "before_relaxation": {"source": "a calculated one from the Alexandria database", "space_group": "I4/mmm", "cell": {"a": 13.168, "c": 5.284}, "sites": [["Si", "16l", 0.1189, 0.289, 0], ["O", "8h", 0.1848, 0.1848, 0], ["O", "8i", 0.2577, 0, 0], ["O", "16k", 0.1437, 0.6437, 0.25]]}}, "notes_on_the_results": {"notes": ["Through its 4 O, Si shares corners with 4 Si (Si–O–Si 149 to 157°).", "The crystal lies 18 meV per atom above another structure of this formula, a measured one (COD 9005017) in space group P3_221. That structure has a formation energy of −3.021 eV per atom and 12.6 Å³ per atom, and is listed with 9 atoms in its primitive cell. On its own mesh of k-points, that structure's gap is 6.6 eV in r²SCAN.", "No moments survive from a start with parallel spins.", "The band gap is direct, at Γ."]}, "run_times": {"relaxation_and_ground_state": ["The learned potential PET-MAD, first guess at the structure, which DFT may not use (24 atoms): 15 s on 4 vCPUs (Intel Xeon).", "r²SCAN single point, 2 runs (24 atoms): 13 s (24 k-points, spin-polarised) and 16 s (81 k-points) on 4 vCPUs (Intel Xeon).", "r²SCAN relaxation (24 atoms, 24 k-points, 5 steps): 19 s on 4 vCPUs (Intel Xeon).", "r²SCAN single point with band energies (24 atoms, 24 k-points, bands at 34 k-points): 10 s on 16 vCPUs (AMD EPYC).", "r²SCAN single point with band energies (24 atoms, 24 k-points, bands at 3 k-points): 9 s on 4 vCPUs (Intel Xeon).", "Together these used 7.5 vCPU-minutes."]}}